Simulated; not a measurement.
{"material": "amorphous Ta₅₅Hf₂₇Al₁₈ oxide", "nominal_atomic_percent": {"Al": 5.65, "Hf": 8.48, "O": 68.6, "Ta": 17.27}, "how_its_cells_were_made": "The learned potential PET-MAD-S 1.6 cooled 6 melts of about 99 atoms (starting temperature 4000 to 4500 K) at 89 to 99 K/ps, with its pressure corrected to DFT's, to 45% of their starting temperature, and then to 300 K in a few ps. VASP, in r²SCAN+rVV10 without spin, then relaxed each glass's atoms and volume at 0 K. Springs kept the hot anions from pairing. So fast a quench leaves more disorder than a real glass has, and the composition may really crystallise or unmix.", "cells": 6, "density": {"method": "The volume that VASP's r²SCAN+rVV10 gave after the learned potential's quench.", "known_error": "It was 4% from the measured density (root mean square) in 45 oxide glasses and dense films.", "g_per_cm3": 7.58}, "thermal_conductivity": {"method": "Calculated by the harmonic theory of Allen and Feldman, in r²SCAN+rVV10 without spin, by our plane-wave PAW DFT code. That relaxed each cell's atoms again at its volume, to 0.003 eV/Å, and found its force constants by perturbation theory, at 500 eV and Γ. They were interpolated to 4×4×4 wavevectors, with the long-ranged forces of the Born charges. A mode's diffusivity sums its couplings to the others by the heat flux, and we gave that sum's delta function a Gaussian's standard deviation of 1.1 to 1.2 meV, which is four spacings of the lower half of the modes. The modes have Bose–Einstein statistics, and the structure is frozen at every temperature. Anharmonicity, the long free paths of sound waves, any electrons' heat and a film's interfaces are left out.", "known_error": "It usually reads low, and it failed its check on films. For about 55 bulk oxide glasses at room temperature, it gave a median 0.8 of the measured value, and 0.65 to 1.1 for eight in ten. About a quarter of those were measured as diffusivities, which we multiplied by our own heat capacities. For 19 oxide and nitride films the median was 0.8 too, but that range was 0.5 to 1.6, and it predicted the changes between one laboratory's films no better than assuming none. In–Zn and In–Ga–Zn oxides read 0.45 to 0.75, and no oxide of Hf or Zr could be checked. Other temperatures are nearly unchecked, and the cold values can be much lower still, as Si₃N₄'s was at 100 K.", "numerical_tests": "In tests on three to fourteen oxide cells each, other k-points, a higher cutoff or HSE06 moved the value at 300 K by under 2%. Twice the atoms moved Al₂O₃'s by 2%, and SiO₂'s by −1 ± 8%. VASP's force constants, with our own sum, agreed within 3% in two cells.", "cautions": ["Some of these results are doubtful; see the notes after them."], "at_300_k_w_per_m_k": 0.72, "its_standard_error_over_the_cells": 0.006, "by_cell_at_300_k_w_per_m_k": {"1": 0.714, "2": 0.727, "3": 0.725, "4": 0.693, "5": 0.731, "6": 0.73}, "thermal_diffusivity_at_300_k_mm2_per_s": 0.309, "by_temperature_w_per_m_k": {"100 K": 0.358, "150 K": 0.49, "200 K": 0.589, "250 K": 0.664, "300 K": 0.72, "400 K": 0.793, "500 K": 0.837, "600 K": 0.863}, "notes_on_the_results": {"cautions": ["In cell 4, some interpolated modes away from Γ are imaginary, and are left out."]}}, "minimum_thermal_conductivity": {"method": "Cahill and Pohl's formula, for comparison, with the speeds of sound from Voigt's averages of VASP's r²SCAN+rVV10 elastic constants. For those a learned potential proposed how the ions follow a strain.", "known_error": "For about 75 oxides and nitrides, the value at 300 K was a median 1.0 times the measured one, and 0.7 to 1.6 for eight in ten. Such cells' Young's moduli average about a fifth under the measured ones, so the speeds are probably a tenth low.", "longitudinal_and_transverse_speeds_km_per_s": [4.35, 2.41], "at_300_k_w_per_m_k": 0.85, "at_high_temperature_w_per_m_k": 0.93}, "thermodynamics": {"method": "Our harmonic sums over the same r²SCAN+rVV10 modes of our DFT code, at constant volume.", "known_error": "They weren't checked against measurements. They leave out anharmonicity, expansion, the glass transition and the configurational entropy.", "heat_capacity_j_per_g_k": {"100 K": 0.128, "150 K": 0.19, "200 K": 0.24, "250 K": 0.278, "300 K": 0.307, "400 K": 0.346, "500 K": 0.369, "600 K": 0.384}, "vibrational_entropy_at_300_k_j_per_k_and_mole_of_atoms": 19.4, "zero_point_energy_mev_per_atom": 73.8}, "vibrations": {"method": "Our sums over the same harmonic r²SCAN+rVV10 modes and Allen–Feldman diffusivities of our DFT code, with the cells pooled. A participation ratio is 1 where all atoms share a mode's energy equally.", "known_error": "They weren't checked against measurements. In four cells of various glasses, VASP's wavenumbers agreed within about 5 cm⁻¹ (root mean square). So small a cell describes the lowest band poorly, and overstates a localised mode's participation ratio.", "columns": ["per cent of the modes", "their mean diffusivity in mm²/s", "per cent of the conductivity at 300 K", "their mean participation ratio at Γ", "per cent of the infrared intensity at Γ, by the Born charges of every cell"], "by_wavenumber_per_cm": {"0 to 100": [10.0, 0.516, 22.8, 0.23, 0.7], "100 to 200": [17.1, 0.318, 23.2, 0.31, 3.8], "200 to 300": [14.9, 0.284, 16.6, 0.37, 12.5], "300 to 400": [13.8, 0.294, 14.4, 0.37, 13.6], "400 to 500": [12.3, 0.227, 8.6, 0.3, 14.2], "500 to 600": [9.5, 0.202, 4.9, 0.22, 17.2], "600 to 700": [7.8, 0.255, 4.2, 0.21, 17.6], "700 to 800": [6.0, 0.29, 2.9, 0.22, 10.8], "800 to 900": [4.9, 0.267, 1.7, 0.19, 5.8], "900 to 1000": [3.4, 0.151, 0.5, 0.1, 3.4], "1000 to 1100": [0.3, 0.059, 0.0, 0.04, 0.3]}}, "dielectric_response": {"method": "Perturbation theory in r²SCAN+rVV10 by our DFT code, on a shifted 2×2×2 mesh, with the ions' part from the harmonic modes at Γ. One soft mode can dominate that part in a cell, so these are medians over every cell.", "known_error": "These weren't themselves checked against measurements. In 356 oxide cells both constants were a median 2% above those of a method in VASP, whose static constant erred by about 25% against measured oxides. That one was 1.6 to 1.8 times too high for five of nine films with much La or Zr, and only 0.4 to 0.6 of the four highest measured constants, those of Nb₂O₅, SrTa₂O₆, LaLuO₃ and a bismuth borate.", "electronic_dielectric_constant": 4.13, "static_dielectric_constant": 17.2, "mean_born_charges_e": {"Al": 3.15, "Hf": 5.27, "O": -2.35, "Ta": 5.75}}, "run_times": ["r²SCAN+rVV10 relaxation, perturbation theory with a field and Allen–Feldman sums in our DFT code, 6 runs (96 to 102 atoms): 517 to 697 s each on 16 vCPUs (AMD EPYC)."]}